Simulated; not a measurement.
{"material": "amorphous AlGaO₃ on 4H-SiC", "family": "amorphous insulators on GaN and silicon carbide", "design": {"channel": "4H-SiC", "host": "Al", "guest": "Ga", "share": 0.5, "nitrogen": 0}, "what": "one cell of amorphous AlGaO₃", "formula": "Al25Ga25O75", "method": "Quenched from the melt with the learned potential PET-MAD, which also gave the vibrations, and relaxed with its cell in r²SCAN (our DFT code). The gap with vibrations is from one snapshot, so its difference from the gap at rest is noisy. A gap is at Γ. It passes over one filled level for every 20 anions, and up to as many empty ones that are spread over fewer than ten atoms. The optical permittivity is from r²SCAN in VASP.", "check_against_measurements": {"summary": "Barriers for holes were compared with 18 photoemission values from three groups, mostly of simple oxides on GaN. A change of insulator within one group's values was 0.63 eV off, against 1.03 eV for predicting no change, but among the metal oxides alone it was hardly better than predicting no change. Barriers for electrons failed the same check (1.6 eV off, no better than no change), and oxynitrides, the interface's own dipole and the other properties are unchecked.", "properties": {"barrier for holes": {"bar": "missed, with an error in a change of 0.63 eV, where 0.5 was allowed and predicting no change gives 1.03", "least_change_taken_as_resolved": "0.65 eV"}}, "failed": {"barrier for electrons": "an error in a change of 1.63 eV, against a bar of 0.50 and 1.60 for predicting no change"}}, "known_limit": "Against 12 measured cases on GaN and SiC, ten of this method's conduction edges were within about 0.8 eV, as often high as low. MgO's was about 3 eV too low, and that of an oxide of Al and Ti 1.5 eV too high. So a change in the barrier for electrons between insulators was no better than predicting none.", "caveats": ["By our own rule, a cell is partly crystallised if its cations' strongest Bragg peak is over half a perfect crystal's. Glassy ones have 0.15 to 0.4 of it, and some lie between.", "The hybrid's gaps of these glasses can miss those of real films by about 2 eV either way. Silica's is 9.9 eV against a measured 8.9 (Afanas'ev and Stesmans, 2000), and MgO's barriers on GaN are 2.3 eV for holes and 0.1 for electrons, against a measured 1.2 and 2.8 (Supardan and colleagues, 2019)."], "quench_ps": 13.8, "partly_crystallised": false, "density_g_cm3": 3.943, "optical_permittivity_zz": 2.984, "gap_ev": {"r2scan": 3.376, "hse06": 4.514, "dielectric_dependent_pbe0": 6.115, "dielectric_dependent_pbe0_with_vibrations": 5.763}, "cations": {"Al": {"anions_around": 4.52, "median_bond_angstrom": 1.808}, "Ga": {"anions_around": 4.52, "median_bond_angstrom": 1.894}}, "largest_force_left_ev_angstrom": 0.012, "structure_from_learned_potential": {"lattice_angstrom": [[11.579, 0.0, 0.0], [0.0, 11.579, 0.0], [0.0, 0.0, 11.579]], "sites_fractional": [["Ga", 0.1261, 0.1367, 0.9329], ["O", 0.5521, 0.6299, 0.2815], ["O", 0.8143, 0.2231, 0.8313], ["O", 0.0177, 0.6834, 0.2962], ["O", 0.5184, 0.9807, 0.582], ["O", 0.3417, 0.1106, 0.629], ["O", 0.123, 0.9737, 0.92], ["Ga", 0.2747, 0.1932, 0.7433], ["O", 0.2621, 0.5649, 0.7539], ["O", 0.4972, 0.8427, 0.3203], ["O", 0.8911, 0.463, 0.9891], ["O", 0.3315, 0.3403, 0.7379], ["O", 0.0571, 0.9482, 0.2794], ["O", 0.3456, 0.3965, 0.9855], ["Al", 0.4966, 0.1222, 0.6354], ["O", 0.5154, 0.2565, 0.552], ["Ga", 0.4634, 0.9081, 0.0068], ["Al", 0.0443, 0.1591, 0.6454], ["Ga", 0.496, 0.8391, 0.653], ["Ga", 0.933, 0.7331, 0.4319], ["O", 0.9542, 0.857, 0.0672], ["Ga", 0.7796, 0.0936, 0.5007], ["Ga", 0.0308, 0.877, 0.6827], ["Al", 0.6476, 0.2292, 0.8556], ["Ga", 0.3859, 0.3659, 0.5827], ["Ga", 0.5072, 0.4459, 0.9815], ["Al", 0.2736, 0.7207, 0.0904], ["O", 0.647, 0.4187, 0.3639], ["O", 0.992, 0.0285, 0.7052], ["Al", 0.6275, 0.5043, 0.2389], ["Al", 0.5844, 0.2823, 0.4138], ["Al", 0.8946, 0.7042, 0.8454], ["O", 0.8009, 0.6874, 0.5107], ["O", 0.8033, 0.4322, 0.568], ["Ga", 0.8029, 0.8166, 0.1085], ["Ga", 0.4776, 0.6969, 0.4125], ["Al", 0.2952, 0.4475, 0.846], ["O", 0.6485, 0.5155, 0.9406], ["O", 0.2902, 0.0394, 0.1769], ["O", 0.6857, 0.0004, 0.3927], ["Ga", 0.6671, 0.9697, 0.799], ["O", 0.6109, 0.9359, 0.9486], ["Al", 0.234, 0.883, 0.8735], ["O", 0.6598, 0.7666, 0.121], ["Ga", 0.8491, 0.1981, 0.0035], ["O", 0.3713, 0.9331, 0.8885], ["Al", 0.7722, 0.5573, 0.0153], ["O", 0.2775, 0.2849, 0.5031], ["O", 0.8126, 0.9953, 0.8606], ["O", 0.1155, 0.1179, 0.5228], ["Ga", 0.8286, 0.3366, 0.7018], ["Al", 0.1805, 0.4435, 0.0927], ["O", 0.5227, 0.0086, 0.1307], ["Al", 0.4234, 0.3454, 0.2123], ["Al", 0.388, 0.2461, 0.9721], ["O", 0.1665, 0.4743, 0.3709], ["O", 0.1525, 0.4477, 0.9339], ["O", 0.3282, 0.6854, 0.3791], ["O", 0.4161, 0.515, 0.5743], ["Ga", 0.0543, 0.9898, 0.4363], ["O", 0.3881, 0.748, 0.7054], ["O", 0.4202, 0.7763, 0.0968], ["Al", 0.8554, 0.0923, 0.7461], ["Ga", 0.6173, 0.4976, 0.7831], ["O", 0.0467, 0.4759, 0.1669], ["O", 0.2242, 0.967, 0.4243], ["O", 0.6407, 0.8333, 0.7258], ["O", 0.9665, 0.1019, 0.9641], ["Al", 0.9629, 0.9482, 0.9336], ["Al", 0.5372, 0.7612, 0.1993], ["O", 0.9021, 0.21, 0.6301], ["O", 0.2303, 0.7434, 0.9455], ["O", 0.6911, 0.1611, 0.9956], ["O", 0.7605, 0.5149, 0.1614], ["O", 0.5149, 0.2406, 0.2864], ["Ga", 0.4398, 0.0971, 0.2338], ["O", 0.997, 0.5877, 0.4897], ["O", 0.1706, 0.8248, 0.7405], ["Al", 0.902, 0.4195, 0.156], ["O", 0.8203, 0.645, 0.7266], ["Ga", 0.7963, 0.3821, 0.4194], ["O", 0.7696, 0.9861, 0.1522], ["O", 0.2638, 0.5766, 0.1431], ["Ga", 0.8941, 0.5587, 0.6065], ["O", 0.8667, 0.2775, 0.132], ["O", 0.8633, 0.8273, 0.2803], ["O", 0.9076, 0.4305, 0.3219], ["Ga", 0.6961, 0.7139, 0.6265], ["O", 0.3912, 0.2159, 0.1197], ["Ga", 0.2199, 0.9336, 0.2692], ["O", 0.2983, 0.1565, 0.8951], ["O", 0.588, 0.6094, 0.684], ["Al", 0.8078, 0.9694, 0.3013], ["O", 0.1444, 0.2262, 0.0589], ["O", 0.9523, 0.8382, 0.8182], ["Al", 0.6575, 0.0304, 0.0612], ["O", 0.8202, 0.695, 0.9764], ["O", 0.0268, 0.628, 0.8433], ["O", 0.9471, 0.4388, 0.7353], ["O", 0.2564, 0.3545, 0.1961], ["O", 0.5248, 0.2919, 0.925], ["O", 0.2227, 0.1923, 0.3258], ["O", 0.6713, 0.354, 0.754], ["O", 0.5772, 0.1164, 0.77], ["Al", 0.4169, 0.6004, 0.6994], ["Al", 0.2334, 0.1908, 0.1722], ["O", 0.4235, 0.0678, 0.3915], ["Ga", 0.0053, 0.4728, 0.879], ["Al", 0.2443, 0.3421, 0.3638], ["O", 0.5225, 0.4409, 0.1417], ["Al", 0.0223, 0.8161, 0.2085], ["O", 0.7516, 0.0429, 0.6455], ["O", 0.3857, 0.4237, 0.3421], ["O", 0.0052, 0.8546, 0.5251], ["Ga", 0.5358, 0.9548, 0.4235], ["O", 0.1819, 0.8061, 0.1755], ["O", 0.8981, 0.0436, 0.4056], ["Ga", 0.1726, 0.6774, 0.8081], ["Ga", 0.2928, 0.5556, 0.3075], ["Al", 0.0295, 0.5307, 0.3346], ["O", 0.4543, 0.5118, 0.833], ["O", 0.7294, 0.234, 0.4423], ["Al", 0.2705, 0.1175, 0.4654], ["O", 0.1184, 0.2044, 0.7704], ["O", 0.5645, 0.7656, 0.5222]]}, "structure_after_r2scan": {"lattice_angstrom": [[11.7, 0.032, 0.071], [0.032, 11.866, 0.146], [0.071, 0.146, 10.975]], "sites_fractional": [["Ga", 0.1342, 0.1363, 0.9252], ["O", 0.5509, 0.6269, 0.3], ["O", 0.8145, 0.2233, 0.8313], ["O", 0.0144, 0.6809, 0.2773], ["O", 0.5153, 0.9832, 0.5992], ["O", 0.3327, 0.1171, 0.6195], ["O", 0.1265, 0.975, 0.9144], ["Ga", 0.2625, 0.2297, 0.7091], ["O", 0.2684, 0.5707, 0.747], ["O", 0.4872, 0.8585, 0.3027], ["O", 0.8903, 0.4711, 0.9887], ["O", 0.3494, 0.3558, 0.7353], ["O", 0.0662, 0.9406, 0.2685], ["O", 0.341, 0.3962, 0.99], ["Al", 0.485, 0.1253, 0.6396], ["O", 0.5031, 0.2635, 0.5533], ["Ga", 0.465, 0.9085, 0.0036], ["Al", 0.0425, 0.1567, 0.6333], ["Ga", 0.4968, 0.8432, 0.6718], ["Ga", 0.9243, 0.7335, 0.421], ["O", 0.9557, 0.8558, 0.064], ["Ga", 0.7785, 0.0923, 0.4968], ["Ga", 0.0308, 0.8809, 0.6765], ["Al", 0.6455, 0.2328, 0.8587], ["Ga", 0.387, 0.3882, 0.5625], ["Ga", 0.5055, 0.4442, 0.9881], ["Al", 0.2849, 0.7148, 0.0859], ["O", 0.6412, 0.4141, 0.3726], ["O", 0.9931, 0.0297, 0.704], ["Al", 0.6215, 0.5054, 0.2466], ["Al", 0.5854, 0.278, 0.4167], ["Al", 0.9011, 0.7064, 0.8461], ["O", 0.7922, 0.6845, 0.5034], ["O", 0.8001, 0.4345, 0.5675], ["Ga", 0.8037, 0.8108, 0.1131], ["Ga", 0.4665, 0.6606, 0.4446], ["Al", 0.2967, 0.453, 0.8437], ["O", 0.6473, 0.5173, 0.9479], ["O", 0.2911, 0.0386, 0.1828], ["O", 0.6823, 0.9938, 0.4011], ["Ga", 0.675, 0.9741, 0.7873], ["O", 0.6111, 0.9338, 0.9397], ["Al", 0.2367, 0.8854, 0.8653], ["O", 0.6633, 0.7556, 0.1314], ["Ga", 0.8521, 0.1932, 0.0068], ["O", 0.3718, 0.9375, 0.8805], ["Al", 0.7704, 0.5611, 0.0202], ["O", 0.2453, 0.3191, 0.5419], ["O", 0.8146, 0.9964, 0.8715], ["O", 0.1147, 0.1065, 0.5095], ["Ga", 0.8339, 0.3357, 0.7017], ["Al", 0.1877, 0.4412, 0.0908], ["O", 0.5202, 0.0173, 0.1174], ["Al", 0.4171, 0.3371, 0.2241], ["Al", 0.3832, 0.2495, 0.9649], ["O", 0.1603, 0.4759, 0.3756], ["O", 0.1538, 0.4477, 0.9268], ["O", 0.3306, 0.6803, 0.3698], ["O", 0.4261, 0.5408, 0.5627], ["Ga", 0.0494, 0.984, 0.4271], ["O", 0.3924, 0.7495, 0.7264], ["O", 0.4277, 0.7695, 0.0891], ["Al", 0.8615, 0.0958, 0.7536], ["Ga", 0.6237, 0.4988, 0.7833], ["O", 0.0506, 0.4728, 0.1619], ["O", 0.2244, 0.9472, 0.4307], ["O", 0.6487, 0.8332, 0.7259], ["O", 0.9712, 0.1043, 0.9562], ["Al", 0.9657, 0.9522, 0.9309], ["Al", 0.536, 0.7558, 0.2087], ["O", 0.9028, 0.2102, 0.6218], ["O", 0.2327, 0.7458, 0.9389], ["O", 0.6932, 0.1623, 0.0027], ["O", 0.7556, 0.5102, 0.1701], ["O", 0.5139, 0.2347, 0.2898], ["Ga", 0.4423, 0.0915, 0.2358], ["O", 0.9908, 0.5936, 0.4841], ["O", 0.1724, 0.8294, 0.7273], ["Al", 0.9066, 0.4169, 0.1524], ["O", 0.8197, 0.6428, 0.7324], ["Ga", 0.793, 0.3783, 0.4165], ["O", 0.7666, 0.975, 0.1482], ["O", 0.2675, 0.5719, 0.1382], ["Ga", 0.8898, 0.5573, 0.6065], ["O", 0.8721, 0.2781, 0.1334], ["O", 0.8591, 0.8252, 0.2892], ["O", 0.9102, 0.4286, 0.3228], ["Ga", 0.6977, 0.7171, 0.6284], ["O", 0.3856, 0.2158, 0.1223], ["Ga", 0.2307, 0.9196, 0.2684], ["O", 0.2956, 0.1723, 0.8739], ["O", 0.5898, 0.6138, 0.6844], ["Al", 0.801, 0.9617, 0.3041], ["O", 0.1466, 0.2176, 0.0624], ["O", 0.9514, 0.8398, 0.8159], ["Al", 0.659, 0.0266, 0.0529], ["O", 0.8262, 0.6942, 0.9841], ["O", 0.0323, 0.6316, 0.8333], ["O", 0.9482, 0.44, 0.7307], ["O", 0.2533, 0.3527, 0.2071], ["O", 0.524, 0.2956, 0.9315], ["O", 0.2452, 0.1927, 0.3447], ["O", 0.6762, 0.3586, 0.7588], ["O", 0.5788, 0.1257, 0.7692], ["Al", 0.4236, 0.6085, 0.7093], ["Al", 0.237, 0.186, 0.1798], ["O", 0.425, 0.0563, 0.4006], ["Ga", 0.0085, 0.4797, 0.8759], ["Al", 0.2313, 0.34, 0.3819], ["O", 0.5115, 0.4421, 0.156], ["Al", 0.0369, 0.8125, 0.1954], ["O", 0.7592, 0.0422, 0.6518], ["O", 0.3776, 0.4123, 0.3674], ["O", 0.9962, 0.8521, 0.5174], ["Ga", 0.5337, 0.9354, 0.4317], ["O", 0.1934, 0.7997, 0.1715], ["O", 0.8954, 0.0419, 0.3962], ["Ga", 0.1779, 0.6831, 0.7965], ["Ga", 0.2868, 0.5508, 0.3108], ["Al", 0.027, 0.5328, 0.3279], ["O", 0.4566, 0.5157, 0.8385], ["O", 0.7282, 0.2319, 0.4436], ["Al", 0.277, 0.0849, 0.4658], ["O", 0.1124, 0.2124, 0.7578], ["O", 0.546, 0.7747, 0.5209]]}, "run_times": ["r²SCAN and HSE06 on the channel's crystal in our DFT code (8 atoms): 8 s on 16 vCPUs (Intel Xeon).", "melt, quench and vibrations of the glass with PET-MAD, 6 runs (125 atoms): 2,563 to 3,198 s each on 4 vCPUs (AMD EPYC).", "r²SCAN relaxation of the glass in our DFT code, 6 runs (125 atoms): 83 to 258 s each on 16 vCPUs (AMD EPYC).", "levels of the glass in our DFT code, once with HSE06 and twice with dielectric-dependent PBE0, 6 runs (125 atoms): 264 to 330 s each on 16 vCPUs (AMD EPYC).", "melt and quench of the insulator on the channel with PET-MAD, 10 runs (295 atoms): 912 to 1,939 s each on 16 vCPUs (AMD EPYC, Intel Xeon).", "r²SCAN relaxation of the stack in our DFT code, 10 runs (391 atoms): 160 to 506 s each on 16 vCPUs (AMD EPYC, Intel Xeon)."]}